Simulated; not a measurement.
{"formula": "MnPd4Bi", "space_group": "C2/m", "property": "magnetocrystalline anisotropy and orbital moments", "method": {"name": "r²SCAN with spin–orbit coupling, in the projected form, by second variation, summed by tetrahedra", "program": "dft", "known_error": "On 20 ferromagnetic metals in our tests, given their measured structures and orders, it had the measured easy direction for 16 and the anisotropy constant within a factor of two for 10, but another order can reverse its sign. r²SCAN has no unique form for spins that can tilt. On 60 random magnets with small cells, in the DFT code but with smearing, older PAW data and coarser k-meshes, the spin–orbit part in its multicollinear form, which we trust less, differed from the projected form's by a median of 21%, and had the other sign for 6. In the projected form, second variation came within 10% of self-consistent runs for 56 of the 58 of those that had both."}, "notes": ["With so heavy an element, second variation can be a third off a self-consistent result.", "The anisotropy is for 0 K, and includes the dipolar energy. We haven't tested the orbital moments against measurements.", "An element's sites are numbered as they come in the structure.", "The remaining notes are on the crystal's structure and ground state.", "A non-collinear magnetic order, of which none was calculated, may be lower.", "r²SCAN can give a metal moments that are too large, or that the real one lacks, and can choose the wrong order."], "caution": "The crystal's structure or ground state is in some doubt; see the notes after the results.", "values": {"anisotropy_constant_MJ_per_m3": 0.54, "anisotropy_energy_meV_per_magnetic_atom": 0.34, "easy_axis": "[1 0.43 0.59]", "hard_axis": "[1 −0.41 −0.81]", "direction_is_clear_of_the_k_point_error": true, "orbital_moments_μB": {"spins along [1 0.43 0.59]": {"Mn": 0.016, "Pd1": 0.006, "Pd2": 0.003, "Bi": 0.005}, "spins along [0.35 −0.47 1]": {"Mn": 0.017, "Pd1": 0.003, "Pd2": 0.003, "Bi": 0.002}}}, "structure": {"cell": {"a": 4.843, "b": 8.755, "c": 4.831, "beta": 103.91}, "sites": [["Mn", "2a", 0, 0, 0], ["Pd", "4g", 0, 0.3324, 0], ["Pd", "4h", 0, 0.1619, 0.5], ["Bi", "2d", 0, 0.5, 0.5]], "relaxed_in": "r²SCAN", "starting_structure": "a calculated one from the Alexandria database"}, "ground_state": {"method": "r²SCAN", "program": "dft", "energy_above_hull_meV_per_atom": 71, "magnetic_order": "antiferromagnetic"}, "notes_on_the_results": {"notes": ["In the calculated order, spins are opposed in all of the Mn–Mn pairs at 4.84 Å and in half at 5.00 Å. The real crystal's pattern can be another.", "Spin–orbit coupling is added to the collinear state by second variation. In r²SCAN the spin moments within atomic spheres are Mn ±4.27, Pd1 ±0.03 μB.", "The easiest direction is [1 0.43 0.59]. Spins along [0.35 −0.47 1] cost 0.336 meV per magnetic atom more, and along [1 −0.41 −0.81], the hardest, 0.726. The barrier between the first two is K = 0.54 MJ/m³, to within about 0.03 from the k-points and how they are summed. The order has less symmetry than the crystal, and this is for the domain whose spins are reversed by the shortest step along [1 −1 0] and kept by that along [110].", "In meV per magnetic atom, the energy along [0.35 −0.47 1] less that along [1 0.43 0.59] is made of +0.319 from spin–orbit coupling in second variation with smearing, +0.008 from removing the smearing and +0.009 from the dipolar fields between the atoms (without a sample's shape). Half the change in each element's spin–orbit energy is Mn +0.122, Pd −0.283, Bi +0.448. That splits what two elements cause together equally between them, and would add up to the first part if second order were exact.", "Orbital moments are means over a site's atoms, projected on orthogonalised (Löwdin) atomic orbitals, in second variation, and positive where parallel to the atom's spin.", "The dipolar part is summed over the spin density of the run without spin–orbit coupling. It leaves out each atom's field on itself, taking an atom to be all the points that lie nearest to it.", "In its projected form, r²SCAN sees the spin density only along the direction that is being tested, so a tilt of the spins away from that direction has no exchange field.", "The finest k-mesh has 6,480 points. The directions' energies are summed on it by tetrahedra, which have no smearing but converge more slowly with the k-mesh. The density, the spin and orbital moments and the elements' shares have a Gaussian smearing of 0.1 eV. The PAW data and the cutoff, of 528 eV, are the defaults of the DFT code.", "The remaining notes are on the crystal's structure and ground state.", "In its magnetic order, a distortion strains the crystal by up to 0.4%, which is averaged out in the structure that is given."]}, "run_times": {"this_property": ["r²SCAN single point (12 atoms, 240 k-points, spin-polarised): 17 s on 16 vCPUs (Intel Xeon).", "NumPy and SciPy, dipolar sum over the spin density: 2 s on 16 vCPUs (Intel Xeon).", "r²SCAN single point with force-theorem magnetic anisotropy, continued from the converged state, 2 runs (12 atoms, 240 k-points, spin-polarised): 5.7 min (1,920-point k-mesh for the non-self-consistent bands) and 16 min (6,480-point k-mesh for the non-self-consistent bands) on 16 vCPUs (Intel Xeon).", "Together these used 5.9 vCPU-hours."]}}